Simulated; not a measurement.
{"property": "hyperfine couplings of a paramagnetic defect, as ESR and ENDOR would see them", "host": "wurtzite AlN", "formula": "AlN", "defect": "an interstitial H next to an interstitial N", "symbol": "H_i–N_i", "charge": 1, "spin_S": "1/2", "method": "Every coupling is calculated by DFT, and not measured, in the plane-wave PAW program VASP 6.6.1 (a patched build), with the tensors as in Szász, Hornos, Marsman and Gali (Phys. Rev. B 88, 075202). Each is under its method's name: the screened hybrid HSE06; DD-PBE0, an unscreened hybrid with a share of 1/ε∞ = 0.236 of exact exchange (with ε∞ from r²SCAN in our DFT code); the meta-GGA r²SCAN; or the GGA PBEsol. With less exact exchange a trapped carrier tends to spread further. The cell has 160 sites, on r²SCAN's lattice from our DFT code, with the Γ point alone, a cutoff of 400 eV and the PAW files Al_GW, H and N. The starting structure and the spin came from an earlier search over sites, shapes and spins, in r²SCAN and HSE06 in our DFT code. HSE06 relaxed it at that spin, aiming at forces under 0.05 eV/Å. Each method was then made self-consistent at that one structure and spin, from HSE06's orbitals. To show the one k-point's error, which is probably smaller in the hybrids, PBEsol was also run on a 2×2×2 Monkhorst–Pack mesh. The contact term includes VASP's perturbative term for the core's polarisation at N, which VASP finds with a GGA's potential in every method. It leaves out the frozen core's polarisation at Al. The calculation is scalar-relativistic, with no spin–orbit coupling, and so has no g shift and no orbital term. It has no vibrations either. Nuclear spins, moments and abundances are from EasySpin's table, after Stone (IAEA INDC(NDS)-0658 and 0650).", "lab_check": "For nuclei other than transition-metal guests' own, the method passed its check against 73 measured couplings of 45 centres: HSE06's median error in a coupling's size was 7%, with 65 within 30%. DD-PBE0's was 7%, r²SCAN's 10% and PBEsol's 19%. HSE06's median error in 16 measured quadrupole couplings' sizes was 8%, and 58 of 71 centres had the point group of their source's model. Signs weren't checked, and many of the measured values were read from abstracts or from others' tables. Another 8 measured centres have no finished calculation.", "known_error": "In tests in HSE06 on a few centres, the largest coupling of the atom with the most spin changed by up to 7% in a cell twice as large (5 centres, in SiC, AlN, Si₃N₄ and HfO₂), by up to 3% with a higher cutoff and finer grids (9 centres), and by under 1% when relaxed further (10). In the first two of those tests, weaker couplings changed by up to 11% and 6%. All of those were at the Γ point. For five more centres in smaller cells of InGaZnO₄, In₂O₃ and ZnO, three of them at a mean-value point, the higher cutoff and finer grids changed none by over 4%. In narrower gaps the spin reaches further, and the errors are larger: for Se⁺ in Si, in PBEsol, 512 sites on a mesh changed the nearest Si's coupling by about 20%, and a weaker one by over a factor of two. Each PAW file was tested on a few small radicals or free ions, against all-electron X2C in PySCF in the same functional, with the coupling's operator by our own code. Each isotope below has VASP's error in a for the worst test with s-like spin, and for the worst with pure p or d spin, whose a comes from polarisation alone, where there was such a test. Those errors are percentages of the all-electron HSE06 value, and a positive one lies on the side away from zero. With p or d spin, much of r²SCAN's and PBEsol's difference from HSE06 in a is this error in the core's treatment, so b and the atoms' spins compare the functionals more fairly. The field gradients weren't tested in that way. Quadrupole couplings of B, Zn, Ga, Ge and In may be somewhat off. Searching 61 defects again, with three times the random moves, found a lower state at 7 of their 183 stable charges (4%).", "definitions": "Couplings are for H = S·A·I, with the state's whole spin S, and include the sign of the isotope's magnetic moment. The isotropic part a is the contact term. The axial part b is half of the dipolar principal value of largest size, so an axial tensor has a + 2b along its axis and a − b across it. At g = 2, 28.0 MHz splits a line by 1 mT. Vzz is the electric field gradient's principal value of largest size, and η is |Vxx − Vyy|/|Vzz|. In the methods other than HSE06, b and Vzz are from the principal values whose axes lie nearest to HSE06's. An atom's spin is the net spin, in electrons, of all the space that is nearer to it than to any other atom, so a vacancy's is shared among its neighbours. The parts by angular momentum are those within its PAW sphere, which misses much of a diffuse orbital and can take in some of a neighbour's. Places are in Å from the defect's middle. They and the axes are in the Cartesian frame of the primitive cell below. A small v is a vacancy.", "notes": ["The quadrupole coupling of Al may be somewhat too small, through its PAW file."], "structure_in_HSE06": {"in_words": "One H lies between the sites, with 1 N at 1.03 Å. One N lies 0.72 Å from a 4-fold site of N, with 1 H at 1.03 Å, 1 N at 1.34 Å and 2 Al at 1.90 to 1.93 Å. Those two atoms are 1.03 Å apart. Of the host's other atoms, these have drawn apart: Al–N from 1.90 to 2.73 Å and N–Al from 1.89 to 2.66 Å.", "atoms_as_element_x_y_z_spin": ["H -0.73 0.45 -0.34 0.01", "N 0.28 0.31 -0.22 0.17", "N 0.45 -0.76 0.57 0.64", "Al 0.51 1.88 0.83 0.02", "Al 0.50 -0.14 -2.08 0.02", "N -2.58 -0.24 0.23 0.00", "N -1.10 2.56 0.20 0.02", "Al -1.26 -1.35 0.97 0.00", "Al -2.62 -0.23 -1.70 0.00", "Al -2.63 1.59 0.82 0.00", "Al -1.08 2.53 -1.73 0.00", "N -1.07 -1.12 -2.31 0.00", "N 0.48 1.69 -2.40 0.01"]}, "spin_on_all_atoms_by_element": {"HSE06": {"Al": 0.05, "H": 0.01, "N": 0.94}, "DD-PBE0": {"Al": 0.05, "H": 0.01, "N": 0.94}, "r²SCAN": {"Al": 0.05, "H": 0.01, "N": 0.94}, "PBEsol": {"Al": 0.07, "H": 0.01, "N": 0.92}, "PBEsol on the mesh": {"Al": 0.07, "H": 0.01, "N": 0.92}}, "isotopes": {"¹⁴N": {"I": "1", "γ/2π_MHz/T": 3.078, "Q_barn": 0.02044, "natural_abundance_percent": 99.632, "tests_on_radicals": {"with s-like spin": {"all_electron_a_in_HSE06_MHz": 127, "VASP's_error_percent": {"HSE06": 2, "r²SCAN": 13, "PBEsol": 5}}, "with pure p spin": {"all_electron_a_in_HSE06_MHz": 26.2, "VASP's_error_percent": {"HSE06": 6, "r²SCAN": 67, "PBEsol": 22}}, "VASP's_error_in_b_in_HSE06_percent": 3}}, "¹H": {"I": "1/2", "γ/2π_MHz/T": 42.577, "natural_abundance_percent": 99.9885, "tests_on_radicals": {"with s-like spin": {"all_electron_a_in_HSE06_MHz": 1440, "VASP's_error_percent": {"HSE06": 0, "r²SCAN": 1, "PBEsol": 0}}}}, "²⁷Al": {"I": "5/2", "γ/2π_MHz/T": 11.103, "Q_barn": 0.1466, "natural_abundance_percent": 100.0, "tests_on_radicals": {"with s-like spin": {"all_electron_a_in_HSE06_MHz": 640, "VASP's_error_percent": {"HSE06": -1, "r²SCAN": -5, "PBEsol": 0}}, "with pure p spin": {"all_electron_a_in_HSE06_MHz": -118, "VASP's_error_percent": {"HSE06": 4, "r²SCAN": 11, "PBEsol": -4}}, "VASP's_error_in_b_in_HSE06_percent": 0}}}, "about_the_shells": "No symmetry was imposed on the runs. The approximate point group has those of the crystal's operations that keep the nearby atoms within 0.07 Å (0.2 Å in a flexible network, if its bonds match), and the main spins and their couplings within 15%, in HSE06 or on a mesh if one was run. Spins and tensors are averaged over it, since the supercell and its k-point often have less symmetry than the defect. Where they split like nuclei by more than that, the group found is too low. A shell is the nuclei of one element that lie about as far from the defect's middle and whose principal values match within about 5% of the largest, by symmetry or by chance. Its values are their mean, and its place, neighbours and axis are those of one of them. Only the defect's own atoms, those with the most spin and the most strongly coupled are given, and none that lies nearly as close to the defect's image in the next cell. The values are for one frozen structure, whose spin can be gathered on fewer atoms than ESR finds. A real centre that hops or tunnels between like distortions shows their average, and one on another of the host's sites may differ.", "approximate_point_group": "C1", "shells": [{"nucleus": "¹⁴N", "count": 1, "role": "the defect's own and the one with the most spin in HSE06", "place_Å": "0.45 -0.76 0.57", "neighbours": "1 N at 1.34 Å and 2 Al at 1.85 to 1.86 Å", "spin_on_each_atom": {"HSE06": 0.638, "DD-PBE0": 0.636, "r²SCAN": 0.623, "PBEsol": 0.556, "PBEsol on the mesh": 0.556}, "spin_in_its_sphere_in_HSE06": {"s": 0.016, "p": 0.433}, "isotropic_a_MHz": {"HSE06": 23.8, "DD-PBE0": 23.0, "r²SCAN": 41.8, "PBEsol": 14.0, "PBEsol on the mesh": 14.0}, "core's_part_of_a_in_HSE06_MHz": -33.6, "axial_b_MHz": {"HSE06": 34.1, "DD-PBE0": 34.0, "r²SCAN": 34.1, "PBEsol": 29.3, "PBEsol on the mesh": 29.3}, "principal_values_in_HSE06_MHz": [92.1, -10.8, -9.87], "axis_of_b_in_HSE06": "-0.04 0.59 0.80", "quadrupole_coupling_eQVzz/h_MHz": {"HSE06": -4.97, "DD-PBE0": -4.96, "r²SCAN": -4.97, "PBEsol": -4.49, "PBEsol on the mesh": -4.47}, "η_in_HSE06": 0.13}, {"nucleus": "¹H", "count": 1, "role": "the defect's own", "place_Å": "-0.73 0.45 -0.34", "from_the_nearest_atom_with_the_most_spin_Å": 1.92, "neighbours": "1 N at 1.03 Å", "spin_on_each_atom": {"HSE06": 0.012, "DD-PBE0": 0.012, "r²SCAN": 0.011, "PBEsol": 0.013, "PBEsol on the mesh": 0.013}, "spin_in_its_sphere_in_HSE06": {"s": -0.004, "p": 0.002}, "isotropic_a_MHz": {"HSE06": -15.1, "DD-PBE0": -14.9, "r²SCAN": -16.4, "PBEsol": -13.2, "PBEsol on the mesh": -13.2}, "axial_b_MHz": {"HSE06": 8.86, "DD-PBE0": 8.85, "r²SCAN": 8.92, "PBEsol": 8.68, "PBEsol on the mesh": 8.69}, "principal_values_in_HSE06_MHz": [-27.9, -20.0, 2.64], "axis_of_b_in_HSE06": "0.93 -0.25 0.26"}, {"nucleus": "¹⁴N", "count": 1, "role": "the defect's own", "place_Å": "0.28 0.31 -0.22", "from_the_nearest_atom_with_the_most_spin_Å": 1.34, "neighbours": "1 H at 1.03 Å, 1 N at 1.34 Å and 2 Al at 1.90 to 1.93 Å", "spin_on_each_atom": {"HSE06": 0.171, "DD-PBE0": 0.171, "r²SCAN": 0.169, "PBEsol": 0.179, "PBEsol on the mesh": 0.179}, "spin_in_its_sphere_in_HSE06": {"s": 0.003, "p": 0.126}, "isotropic_a_MHz": {"HSE06": 2.58, "DD-PBE0": 2.25, "r²SCAN": 8.33, "PBEsol": 0.2, "PBEsol on the mesh": 0.18}, "core's_part_of_a_in_HSE06_MHz": -10.7, "axial_b_MHz": {"HSE06": 11.6, "DD-PBE0": 11.6, "r²SCAN": 11.5, "PBEsol": 11.5, "PBEsol on the mesh": 11.5}, "principal_values_in_HSE06_MHz": [25.7, -9.43, -8.56], "axis_of_b_in_HSE06": "-0.07 0.58 0.81", "quadrupole_coupling_eQVzz/h_MHz": {"HSE06": 3.44, "DD-PBE0": 3.44, "r²SCAN": 3.5, "PBEsol": 3.16, "PBEsol on the mesh": 3.15}, "η_in_HSE06": 0.04}, {"nucleus": "²⁷Al", "count": 1, "place_Å": "0.51 1.88 0.83", "from_the_nearest_atom_with_the_most_spin_Å": 2.66, "neighbours": "4 N at 1.83 to 1.90 Å", "spin_on_each_atom": {"HSE06": 0.018, "DD-PBE0": 0.018, "r²SCAN": 0.018, "PBEsol": 0.02, "PBEsol on the mesh": 0.02}, "spin_in_its_sphere_in_HSE06": {"s": 0.005, "p": 0.011, "d": 0.006}, "isotropic_a_MHz": {"HSE06": 39.8, "DD-PBE0": 40.2, "r²SCAN": 41.3, "PBEsol": 39.3, "PBEsol on the mesh": 39.1}, "axial_b_MHz": {"HSE06": 5.75, "DD-PBE0": 5.77, "r²SCAN": 5.57, "PBEsol": 5.86, "PBEsol on the mesh": 5.85}, "principal_values_in_HSE06_MHz": [51.3, 34.3, 33.8], "axis_of_b_in_HSE06": "0.10 0.91 0.41", "quadrupole_coupling_eQVzz/h_MHz": {"HSE06": 13.0, "DD-PBE0": 13.0, "r²SCAN": 12.4, "PBEsol": 12.5, "PBEsol on the mesh": 12.4}, "η_in_HSE06": 0.38}, {"nucleus": "²⁷Al", "count": 1, "place_Å": "0.50 -0.14 -2.09", "from_the_nearest_atom_with_the_most_spin_Å": 2.73, "neighbours": "4 N at 1.84 to 1.93 Å", "spin_on_each_atom": {"HSE06": 0.02, "DD-PBE0": 0.02, "r²SCAN": 0.02, "PBEsol": 0.022, "PBEsol on the mesh": 0.022}, "spin_in_its_sphere_in_HSE06": {"s": 0.004, "p": 0.011, "d": 0.006}, "isotropic_a_MHz": {"HSE06": 34.4, "DD-PBE0": 34.8, "r²SCAN": 36.5, "PBEsol": 34.6, "PBEsol on the mesh": 35.1}, "axial_b_MHz": {"HSE06": 5.83, "DD-PBE0": 5.85, "r²SCAN": 5.66, "PBEsol": 5.95, "PBEsol on the mesh": 5.97}, "principal_values_in_HSE06_MHz": [46.0, 28.6, 28.5], "axis_of_b_in_HSE06": "-0.09 0.11 0.99", "quadrupole_coupling_eQVzz/h_MHz": {"HSE06": 15.0, "DD-PBE0": 15.0, "r²SCAN": 14.4, "PBEsol": 14.3, "PBEsol on the mesh": 14.3}, "η_in_HSE06": 0.27}, {"nucleus": "²⁷Al", "count": 1, "place_Å": "2.20 -1.28 0.92", "from_the_nearest_atom_with_the_most_spin_Å": 1.85, "neighbours": "4 N at 1.85 to 1.87 Å", "spin_on_each_atom": {"HSE06": -0.001, "DD-PBE0": -0.001, "r²SCAN": -0.003, "PBEsol": 0.001, "PBEsol on the mesh": 0.001}, "spin_in_its_sphere_in_HSE06": {"s": -0.003, "p": -0.006, "d": 0.003}, "isotropic_a_MHz": {"HSE06": -23.5, "DD-PBE0": -23.3, "r²SCAN": -24.1, "PBEsol": -18.5, "PBEsol on the mesh": -18.6}, "axial_b_MHz": {"HSE06": 0.54, "DD-PBE0": 0.55, "r²SCAN": 0.4, "PBEsol": 0.58, "PBEsol on the mesh": 0.58}, "principal_values_in_HSE06_MHz": [-24.3, -23.8, -22.4], "axis_of_b_in_HSE06": "0.97 -0.08 0.23", "quadrupole_coupling_eQVzz/h_MHz": {"HSE06": 7.11, "DD-PBE0": 7.1, "r²SCAN": 6.63, "PBEsol": 6.37, "PBEsol on the mesh": 6.3}, "η_in_HSE06": 0.27}, {"nucleus": "²⁷Al", "count": 1, "place_Å": "-1.26 -1.35 0.97", "from_the_nearest_atom_with_the_most_spin_Å": 1.86, "neighbours": "4 N at 1.84 to 1.88 Å", "spin_on_each_atom": {"HSE06": -0.002, "DD-PBE0": -0.002, "r²SCAN": -0.003, "PBEsol": 0.0, "PBEsol on the mesh": 0.0}, "spin_in_its_sphere_in_HSE06": {"s": -0.003, "p": -0.005, "d": 0.002}, "isotropic_a_MHz": {"HSE06": -22.4, "DD-PBE0": -22.2, "r²SCAN": -22.7, "PBEsol": -18.3, "PBEsol on the mesh": -18.4}, "axial_b_MHz": {"HSE06": 0.49, "DD-PBE0": 0.5, "r²SCAN": 0.37, "PBEsol": 0.48, "PBEsol on the mesh": 0.48}, "principal_values_in_HSE06_MHz": [-23.1, -22.6, -21.4], "axis_of_b_in_HSE06": "0.89 0.38 -0.24", "quadrupole_coupling_eQVzz/h_MHz": {"HSE06": 7.92, "DD-PBE0": 7.91, "r²SCAN": 7.46, "PBEsol": 7.04, "PBEsol on the mesh": 6.93}, "η_in_HSE06": 0.72}, {"nucleus": "¹⁴N", "count": 1, "place_Å": "2.06 -2.99 0.22", "from_the_nearest_atom_with_the_most_spin_Å": 2.77, "neighbours": "4 Al at 1.85 to 1.90 Å", "spin_on_each_atom": {"HSE06": 0.023, "DD-PBE0": 0.023, "r²SCAN": 0.026, "PBEsol": 0.029, "PBEsol on the mesh": 0.029}, "spin_in_its_sphere_in_HSE06": {"s": 0.002, "p": 0.016}, "isotropic_a_MHz": {"HSE06": 3.87, "DD-PBE0": 3.86, "r²SCAN": 4.49, "PBEsol": 3.73, "PBEsol on the mesh": 3.58}, "core's_part_of_a_in_HSE06_MHz": -1.18, "axial_b_MHz": {"HSE06": 1.38, "DD-PBE0": 1.39, "r²SCAN": 1.56, "PBEsol": 1.63, "PBEsol on the mesh": 1.62}, "principal_values_in_HSE06_MHz": [6.64, 2.5, 2.48], "axis_of_b_in_HSE06": "-0.58 0.82 -0.03", "quadrupole_coupling_eQVzz/h_MHz": {"HSE06": -0.45, "DD-PBE0": -0.45, "r²SCAN": -0.44, "PBEsol": -0.4, "PBEsol on the mesh": -0.41}, "η_in_HSE06": 0.42}], "agreement_between_methods": {"about": "Each is against HSE06. The overlap is 1 − Σ|s − s′|/Σ(|s| + |s′|) over all atoms, and is 1 where their spins are the same. The counts and the mean are over the shells above that have a principal value of 5 MHz or more in HSE06, and the mean is of the changes' sizes, in the principal value whose axis lies nearest to that of HSE06's largest. DD-PBE0 has nearly HSE06's share of exact exchange in this host, so their agreement is little test.", "DD-PBE0": {"overlap_of_the_atoms'_spins": 1.0, "shells_with_the_same_sign_of_a": "8 of 8", "same_strongest_shell": true, "mean_change_in_the_largest_principal_value_percent": 1}, "r²SCAN": {"overlap_of_the_atoms'_spins": 0.98, "shells_with_the_same_sign_of_a": "8 of 8", "same_strongest_shell": true, "mean_change_in_the_largest_principal_value_percent": 9}, "PBEsol": {"overlap_of_the_atoms'_spins": 0.92, "shells_with_the_same_sign_of_a": "8 of 8", "same_strongest_shell": true, "mean_change_in_the_largest_principal_value_percent": 11}}, "host_crystal": {"space_group": "P6_3mc", "primitive_cell_Å": ["3.1071 0.0000 0.0000", "-1.5536 2.6908 0.0000", "0.0000 0.0000 4.9789"], "supercell_matrix": [[-4, 0, 0], [1, -2, 2], [2, 5, 0]], "nearest_image_Å": 12.4}, "run_times": ["a rough start in PBEsol or PBEsol+U, an HSE06 relaxation, and the couplings in HSE06 and then in the three other methods, and in PBEsol on a mesh, in VASP (162 atoms): 4,167 s on 16 vCPUs (Intel Xeon)."]}